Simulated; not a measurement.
{"subject": "Segregation of Cl in place of Si to the coincidence interface of B20 CoSi(001) with Ti-terminated TiN(111)", "series": ["Guests in place of Si at the coincidence interface of B20 CoSi(001) with Ti-terminated TiN(111), in which the guest changes", "Cl in place of Si at the interfaces of CoSi (B20), in which the other material or the faces that meet changes"], "method": "Plane-wave PAW r²SCAN, at a cutoff of 510 eV, with no spin–orbit coupling, zero-point energy or entropy. The periodic cell has 249 sites and one guest for every 1.15 nm² of the interface, 8.8 Å from its images. Its size is fixed, and its second interface, whose atoms are held, is 13.7 Å away across the CoSi. The learned potential PET-MAD proposed forms at the interface from 78 starts. r²SCAN relaxed 7 of those forms, mostly the likeliest to be lowest. The perfect crystal, in a cell of 128 sites, was searched likewise. Throughout, the perfect crystal included, the guest replaces one Si atom. It may prefer another sort of site, which isn't compared here. A guest beside a vacancy wasn't tried, and a large one may lie lower there. Nor was it tried on the sites of the TiN or inside that, where it may lie lower. Relaxations ran to 0.015 eV/Å, looser than the program's default, on 3 k-points with a Gaussian smearing of 0.25 eV. Each energy is a single point on 22 k-points, at a smearing of 0.15 eV, with a search for lower electronic states, extrapolated to no smearing. In those the program solves a few k-points and interpolates to the rest, which isn't its default, and the search's trials take a coarser mesh. The other cells' meshes are about as dense. The other methods are such single points on r²SCAN's lowest structures, scaled to their own volume of CoSi: PBEsol (480 eV, lengths × 1.0007) and RPBE (480 eV, lengths × 1.0174). Neighbours are an element's atoms up to 1.25 times as far as its nearest. A segregation energy is a form's energy less that of the guest's lowest form in the perfect crystal, so a negative one means that the interface binds it. Whether the guest would dissolve or precipitate isn't tested.", "known_errors": "In our tests on 6 cases at interfaces, twice the area moved the lowest segregation energy by 0.04 eV on average (8% of the mean size, and at most 0.11 eV), and the change in the work of separation by 0.07 eV on average (8% of the mean size, and at most 0.18 eV). Harder searches on other potentials found a form over 0.05 eV lower, in the bulk or at the interface, in none of 20 random cases, and on the faces in 4 of 20. None of those tests had a compound wire or SiO2. ", "lab_check": "Too few measurements could be compared to pass or fail our segregation energies at interfaces. Against the only one, a loosely measured enthalpy at Al's interface with Al₂O₃, r²SCAN bound the guest too weakly, by 57% of the measured size.", "clean_interface": {"method": "r²SCAN", "surface_cells_of_wire_and_partner": [6, 15], "angle_between_their_shortest_lattice_vectors_deg": 0.0, "wire_strain_percent": 0, "partner_principal_strains_percent": [1.5, -2.4], "wire_thickness_A": 13.7, "partner_thickness_A": 9.4, "wire_atoms_in_a_full_layer": 24, "wire_atoms_added_at_the_interface": 0, "wires_outer_layers": [{"atoms": 24, "spacing_from_the_partners_first_layer_A": 2.4}], "pairs_across_the_interface": {"Co-N": {"shortest_A": 3.25}, "Co-Ti": {"shortest_A": 2.31, "within_3.43_A": {"pairs_per_nm2": 25.2, "mean_A": 2.88}}, "Si-N": {"shortest_A": 3.25}, "Si-Ti": {"shortest_A": 2.39, "within_3.25_A": {"pairs_per_nm2": 22.6, "mean_A": 2.79}}}, "work_of_separation_J_m2": 3.92, "work_of_parting_one_layer_within_the_wire_J_m2": 3.14, "doubts": ["Some of these results are doubtful; see the notes after them."], "found_by": "learned potentials' searches over translations and the number of the wire's formula units, with the lowest forms relaxed in r²SCAN. The orientation and termination were chosen, and the interface was kept sharp.", "notes_on_the_results": {"doubts": ["It has an electronic state 0.20 eV a cell below the one in which it was relaxed."]}}, "doubts": ["Some of these results are doubtful; see the notes after them."], "in_the_perfect_crystal": [{"form": "in place of Si", "r²SCAN": {"site_without_the_guest": {"neighbours": "7 Co at a mean 2.35 Å and 6 Si at a mean 2.71 Å", "Voronoi_volume_A3": 10.6}, "guest_to_neighbours_A": {"Co": [2.16, 2.16, 2.16, 2.56, 2.56, 2.56, 2.68], "Si": [2.73, 2.73, 2.73, 2.9, 2.9, 2.9]}, "guest_Voronoi_volume_A3": 11.2, "largest_move_of_the_host_A": 0.11, "guest_Bader_charge_e": -0.56, "guest_Hirshfeld_moment_muB": 0.0}, "PBEsol": {"guest_Hirshfeld_moment_muB": 0.0}, "RPBE": {"guest_Hirshfeld_moment_muB": 0.0}}], "at_the_interface": [{"form": "in place of Si, 0.7 Å from the plane (the roomiest site)", "such_places_per_nm2": 0.87, "r²SCAN": {"site_without_the_guest": {"neighbours": "6 Co at a mean 2.47 Å, 5 Si at a mean 2.83 Å and 3 Ti at a mean 2.99 Å", "Voronoi_volume_A3": 12.6}, "guest_off_that_site_A": 0.75, "guest_to_neighbours_A": {"Co": [2.17, 2.27, 2.68], "Ti": [2.32, 2.67, 2.67], "Si": [2.67, 2.99, 3.23]}, "guest_Voronoi_volume_A3": 13.9, "largest_move_of_the_host_A": 0.2, "guest_Bader_charge_e": -0.8, "guest_Hirshfeld_moment_muB": 0.02, "segregation_energy_eV": -2.75}, "PBEsol": {"guest_Hirshfeld_moment_muB": 0.0}, "RPBE": {"guest_Hirshfeld_moment_muB": 0.01}}, {"form": "in place of Si, 0.7 Å from the plane", "such_places_per_nm2": 0.87, "r²SCAN": {"site_without_the_guest": {"neighbours": "6 Co at a mean 2.40 Å, 5 Si at a mean 2.77 Å and 3 Ti at a mean 3.13 Å", "Voronoi_volume_A3": 12.3}, "guest_off_that_site_A": 0.96, "guest_to_neighbours_A": {"Co": [2.16, 2.33, 2.62], "Ti": [2.34, 2.47, 2.71], "Si": [2.66, 3.03], "N": [2.94]}, "guest_Voronoi_volume_A3": 13.6, "largest_move_of_the_host_A": 0.22, "guest_Bader_charge_e": -0.79, "guest_Hirshfeld_moment_muB": 0.01, "segregation_energy_eV": -2.66}}, {"form": "in place of Si, 0.6 Å from the plane", "such_places_per_nm2": 0.87, "r²SCAN": {"site_without_the_guest": {"neighbours": "6 Co at a mean 2.44 Å, 5 Si at a mean 2.85 Å and 3 Ti at a mean 2.98 Å", "Voronoi_volume_A3": 12.5}, "guest_off_that_site_A": 0.78, "guest_to_neighbours_A": {"Co": [2.24, 2.48, 2.63], "Ti": [2.36, 2.39, 2.64], "Si": [2.84, 2.95, 3.37, 3.49, 3.52]}, "guest_Voronoi_volume_A3": 13.8, "largest_move_of_the_host_A": 0.16, "guest_Bader_charge_e": -0.82, "guest_Hirshfeld_moment_muB": 0.02, "segregation_energy_eV": -2.44}}, {"form": "in place of Si, 0.7 Å from the plane", "such_places_per_nm2": 0.87, "r²SCAN": {"site_without_the_guest": {"neighbours": "6 Co at a mean 2.38 Å, 5 Si at a mean 2.77 Å and 3 Ti at a mean 3.17 Å", "Voronoi_volume_A3": 11.9}, "guest_off_that_site_A": 0.92, "guest_to_neighbours_A": {"Co": [2.22, 2.31, 2.4], "Ti": [2.39, 2.44, 2.65], "Si": [2.73, 3.01, 3.26, 3.31], "N": [2.99]}, "guest_Voronoi_volume_A3": 13.1, "largest_move_of_the_host_A": 0.38, "guest_Bader_charge_e": -0.8, "guest_Hirshfeld_moment_muB": 0.03, "segregation_energy_eV": -2.21}}, {"form": "in place of Si, 0.4 Å from the plane", "such_places_per_nm2": 0.87, "r²SCAN": {"site_without_the_guest": {"neighbours": "5 Co at a mean 2.34 Å, 2 Ti at a mean 2.62 Å and 3 Si at a mean 2.64 Å", "Voronoi_volume_A3": 11.9}, "guest_off_that_site_A": 1.06, "guest_to_neighbours_A": {"Co": [2.1], "Ti": [2.24, 2.32, 2.42], "Si": [2.69, 2.78]}, "guest_Voronoi_volume_A3": 13.4, "largest_move_of_the_host_A": 0.25, "guest_Bader_charge_e": -0.86, "guest_Hirshfeld_moment_muB": 0.01, "segregation_energy_eV": -2.11}}, {"form": "in place of Si, 0.6 Å from the plane", "such_places_per_nm2": 0.87, "r²SCAN": {"site_without_the_guest": {"neighbours": "5 Co at a mean 2.30 Å, 1 Ti at a mean 2.39 Å and 3 Si at a mean 2.56 Å", "Voronoi_volume_A3": 11.6}, "guest_off_that_site_A": 1.04, "guest_to_neighbours_A": {"Co": [2.14, 2.16], "Ti": [2.2, 2.46, 2.55], "Si": [2.39], "N": [2.81]}, "guest_Voronoi_volume_A3": 12.4, "largest_move_of_the_host_A": 0.36, "guest_Bader_charge_e": -0.91, "guest_Hirshfeld_moment_muB": 0.03, "segregation_energy_eV": -2.02}}, {"form": "in place of Si, 3.3 Å from the plane (the tightest site)", "such_places_per_nm2": 0.87, "r²SCAN": {"site_without_the_guest": {"neighbours": "7 Co at a mean 2.33 Å and 6 Si at a mean 2.74 Å", "Voronoi_volume_A3": 10.4}, "guest_off_that_site_A": 0.32, "guest_to_neighbours_A": {"Co": [2.08, 2.11, 2.21, 2.37, 2.58], "Si": [2.7, 2.78, 2.79, 2.96, 3.02, 3.03]}, "guest_Voronoi_volume_A3": 11.2, "largest_move_of_the_host_A": 0.33, "guest_Bader_charge_e": -0.59, "guest_Hirshfeld_moment_muB": 0.05, "segregation_energy_eV": -0.44}}], "lowest_form": {"segregation_energy_eV": {"r²SCAN": -2.75, "PBEsol": -2.25, "RPBE": -2.3}, "agreement": "The methods agree on the sign. In r²SCAN, PBEsol and RPBE the interface binds the guest. They span 0.50 eV, or 18% of the largest."}, "cohesion": {"method": "The cell is parted between its two materials by 13 Å of vacuum, with a dipole correction, and relaxed. The change in the work of separation is the guest's energy on the faces less that in its lowest form at the interface (Rice and Wang's measure), so a positive one strengthens it and a negative one embrittles it. This is ideal brittle parting, with no plasticity, and it matters only as far as the guest gathers there. r²SCAN relaxed 3 forms on the faces, all but one from the potential. The two materials stay joined at the cell's second interface.", "lab_check": "This sort missed its lab check, of the sign of a guest's effect on adhesion. With the guest in the lowest form that counted on either face, r²SCAN (in some cases r²SCAN+rVV10) had the right sign in 12 of 13 cases where it lowers a measured adhesion, and in 6 of 11 where it raises one (3 of 11 before we found values on oxides' faces unsound, and stopped counting them). With the guest kept on the wire's face those were 9 of 13 and 9 of 11. Most of the measurements are loose, and a bare face can be far more reactive than a real one.", "doubts": ["Some of these results are doubtful; see the notes after them."], "with_the_guest_on_the_face_of_the_wire": {"form": "in place of Si, 1.1 Å beyond the outermost plane of the face of CoSi", "r²SCAN": {"site_without_the_guest": {"neighbours": "5 Co at a mean 2.35 Å and 3 Si at a mean 2.66 Å"}, "guest_off_that_site_A": 1.48, "guest_to_neighbours_A": {"Co": [2.29, 2.38, 2.52]}, "largest_move_of_the_host_A": 0.09, "guest_Bader_charge_e": -0.57, "guest_Hirshfeld_moment_muB": 0.02, "change_in_work_function_eV": 0.07, "segregation_energy_eV": -5.32}, "PBEsol": {"guest_Hirshfeld_moment_muB": 0.01}, "RPBE": {"guest_Hirshfeld_moment_muB": 0.01}, "change_in_work_of_separation_eV_per_guest": {"r²SCAN": -2.58, "PBEsol": -2.2, "RPBE": -2.43}, "at_this_coverage": {"r²SCAN": {"J_m2": -0.36, "percent_of_the_clean_work": -9.2}}, "agreement": "The methods agree on the sign. In r²SCAN, PBEsol and RPBE it lowers the work of this parting, which isn't the easiest. They span 0.38 eV, or 15% of the largest."}, "with_the_guest_on_the_face_of_the_other_material": {"form": "1.8 Å beyond the outermost plane of the face of TiN, with one Si site left empty on the other face", "r²SCAN": {"site_without_the_guest": {"neighbours": "5 Co at a mean 2.35 Å and 3 Si at a mean 2.65 Å"}, "guest_to_neighbours_A": {"Ti": [2.5, 2.5, 2.51], "N": [3.35, 3.35, 3.42]}, "largest_move_of_the_host_A": 0.12, "guest_Bader_charge_e": -0.81, "guest_Hirshfeld_moment_muB": 0.09, "change_in_work_function_eV": -0.09, "segregation_energy_eV": -6.42}, "PBEsol": {"guest_Hirshfeld_moment_muB": 0.07}, "RPBE": {"guest_Hirshfeld_moment_muB": 0.08}, "change_in_work_of_separation_eV_per_guest": {"r²SCAN": -3.68, "PBEsol": -3.15, "RPBE": -3.56}, "at_this_coverage": {"r²SCAN": {"J_m2": -0.51, "percent_of_the_clean_work": -13.1}}, "agreement": "The methods agree on the sign. In r²SCAN, PBEsol and RPBE it lowers the work of separation of the interface. They span 0.53 eV, or 14% of the largest."}, "notes_on_the_results": {"doubts": ["In r²SCAN, PBEsol and RPBE, on the faces, the cell without the guest is magnetic, and the guest can change its moments.", "The clean CoSi parts more easily within itself, so this isn't where the joint would break, and its own atoms may also gain by staying on the other face."]}}, "structure": {"about": "The lowest form at the interface, relaxed in r²SCAN, in Å, from the guest outwards. The interface is normal to z.", "cell": [[8.764, 0.0, 0.0], [-4.382, 13.147, 0.0], [-0.73, 0.115, 23.059]], "atoms": "Cl 0.00 0.00 0.00; Co -2.14 -0.19 -0.32; Co -0.60 1.89 -1.11; Ti -1.11 -0.77 1.88; Ti 0.36 2.01 1.71; Ti 1.83 -0.74 1.80; Si 1.75 1.98 -0.43; Co 2.65 -0.26 -0.33; Co -0.59 -2.67 -1.05; Si 1.69 -2.45 -0.30; Si -1.90 0.58 -2.55; N -1.06 1.03 2.89; Co 1.58 -1.60 -2.43; N 0.38 -1.60 2.94; Si 2.34 0.54 -2.52; Co 0.28 0.62 -3.43; N 1.83 1.08 2.85; Si -3.00 1.89 -0.48; Si -0.54 -1.60 -3.19; Ti -2.49 1.98 1.86; Si -2.85 -2.39 -0.34; Ti 0.38 -3.40 1.70; Co -2.78 -1.58 -2.46; Co 1.54 2.84 -2.49; Ti 0.37 0.22 4.13; Ti 3.30 1.94 1.62; Si 0.31 4.07 -0.85; N -2.58 -1.58 2.95; Si -4.15 -0.24 -1.19; Si -0.57 2.75 -3.30; Co -1.92 3.88 -0.32; Ti -3.98 -0.71 1.62; Co 3.74 1.89 -1.38; Ti -2.50 -3.38 1.88; N 3.31 -1.57 2.87; Co 3.77 -2.52 -1.18; Co -2.81 2.80 -2.55; N 0.36 3.73 2.87; Co 2.61 4.03 -0.35; Ti -2.56 0.18 4.10; Si 0.28 -4.79 -0.64; Si -1.92 -3.83 -2.43; Ti -1.06 -2.45 4.16; Ti 3.30 -3.31 1.71; N -4.00 1.06 2.82; Co 0.31 -3.77 -3.33; Co -1.89 -0.33 -4.66; Co -1.97 -4.66 -0.18; Ti -1.08 2.83 4.10; Ti -1.12 4.67 1.72; Ti 1.83 -2.44 4.12; Si 2.42 -3.84 -2.42; Ti 3.32 0.21 4.05; Ti 1.85 2.82 4.05; N -1.06 -4.23 2.98; Co 2.48 -0.32 -4.65; Si 3.80 -1.64 -3.30; Ti 1.83 4.64 1.80; Si 1.61 1.93 -4.72; Co -4.08 0.61 -3.42; N -2.55 3.76 2.89; Co 2.53 -4.76 -0.19; N 1.85 -4.14 2.96; Si 1.61 -2.45 -4.66; N -1.09 -0.68 5.36; Si 0.24 -0.27 -5.52; N 1.86 -0.68 5.34; N 0.38 1.96 5.34; Si -2.76 1.92 -4.73; Si -1.91 4.93 -2.47; Si -4.08 4.09 -1.11; Co -0.63 1.87 -5.58; Si -2.76 -2.46 -4.66; Co 0.30 5.00 -3.34; Si 2.45 4.96 -2.49; Co -0.63 -2.50 -5.53; N -2.55 1.95 5.34; Ti -1.08 -5.96 1.75; Co -0.57 6.19 -1.06; Ti -4.00 4.63 1.63; N 0.39 -3.32 5.40; Ti -4.02 2.82 4.06; Ti 1.83 -5.88 1.89; Si 1.66 6.22 -0.29; Co -1.89 4.08 -4.64; N 3.31 1.95 5.31; Ti 0.37 -5.06 4.17; Co 1.57 -5.97 -2.34; Si -4.96 2.77 -3.41; Si 4.65 -4.65 -0.87; Co 2.48 4.09 -4.65; Si -2.73 6.09 -0.27; N -4.01 -0.69 5.34; Ti 4.75 -2.43 4.13; Ti -1.09 1.08 6.59; Ti 0.40 -1.56 6.60; Si -0.56 -5.99 -3.22; Co -1.89 -4.69 -4.58; N -2.55 -3.33 5.40; Ti 0.37 5.45 4.12; Si 0.24 4.11 -5.49; Ti 1.83 1.06 6.54; Co 4.71 -3.77 -3.32; N 4.76 -4.18 2.91; Co 3.75 1.87 -5.59; Co 2.49 -4.70 -4.57; Ti -2.56 -5.09 4.15; N -1.09 6.37 2.92; Co 3.75 -2.50 -5.53; N -1.09 4.58 5.37; N 3.31 -3.32 5.39; Si 0.25 -4.64 -5.45; Co 1.56 -1.59 -6.82; N -5.46 3.71 2.86; Si -1.95 0.55 -6.91; Si 4.62 -0.27 -5.53; Ti -2.55 -1.57 6.61; N 1.84 6.37 2.96; Co -4.07 5.01 -3.36; N 1.84 4.58 5.37; Ti -2.55 5.45 4.13; Ti 3.33 -5.06 4.15; Si 2.43 0.55 -6.91; Ti 3.31 -1.56 6.61; Co -2.83 -1.59 -6.82; Co 1.56 2.79 -6.85; Ti 0.39 3.70 6.60; N 0.41 0.22 7.75; Ti -3.98 1.06 6.59; Ti 4.77 -5.91 1.72; Si 3.81 -6.00 -3.20; Co 0.29 0.60 -7.78; Si -0.58 -1.63 -7.68; Co -2.83 2.79 -6.86; Ti -1.08 -4.18 6.66; Ti -2.56 3.69 6.61; Si 1.61 6.32 -4.63; Si -4.13 4.12 -5.50; Co -4.96 6.22 -1.10; N -4.01 6.32 2.94; Si -1.95 -3.82 -6.81; Ti 1.84 -4.21 6.62; N -4.00 4.57 5.36; N -1.08 -5.96 5.40; Si 2.42 -3.82 -6.83; Si -0.58 2.73 -7.72; N -2.55 0.18 7.82; N 1.85 -5.95 5.41; N -1.08 -2.43 7.82; Si -2.76 6.32 -4.64; N -1.08 2.78 7.77; Co -0.63 6.26 -5.50; N 1.84 -2.39 7.80; N 3.31 0.15 7.77; N 1.83 2.82 7.78; Si 4.62 -4.65 -5.44; Co 0.30 -3.76 -7.69; Si -1.95 4.93 -6.86; Si 3.78 -1.63 -7.70; Ti -5.46 5.45 4.12; Co 5.96 -5.96 -2.38; Si 2.44 4.93 -6.85; Co -4.10 0.60 -7.79; Ti -1.04 -0.62 8.85; Co 1.56 -5.97 -6.77; Co 0.28 4.96 -7.71; N -4.01 2.78 7.80; Ti 0.38 1.97 8.99; Ti 1.85 -0.60 9.01; Co -1.88 -0.32 -9.04; Ti 4.78 -4.21 6.70; Ti -1.07 6.34 6.67; Ti -5.47 3.70 6.60; N 0.41 -5.02 7.86; N 4.76 -5.95 5.41; Ti 1.83 6.33 6.67; Co 2.48 -0.33 -9.05; Si 1.61 1.90 -9.14; N 4.77 -2.44 7.87; Ti -2.54 1.91 9.00; Ti 0.40 -3.26 8.96; N 0.39 5.44 7.86; Si -4.96 2.73 -7.73; Si 1.61 -2.46 -9.12; Ti 3.29 1.88 8.83; Si -0.57 -6.01 -7.61; Co -5.01 6.26 -5.50; N -2.53 -5.06 7.92; Co 4.66 -3.77 -7.68; Si -2.78 1.91 -9.15; Si -2.79 -2.45 -9.04; N -2.55 5.43 7.86; Ti -4.00 -0.69 9.03; Si 0.27 -0.28 -9.94; N 3.30 -5.09 7.88; Ti -2.52 -3.29 9.10; Ti -4.00 6.32 6.65; Co -4.09 4.98 -7.71; Ti -1.08 4.51 8.92; Co -1.90 4.06 -9.01; Ti 3.27 -3.29 8.94; Co -0.63 1.87 -9.97; Co 2.49 4.05 -9.01; Co -0.60 -2.51 -9.87; Co -1.89 -4.70 -8.91; Ti 1.84 4.52 9.09; Co 2.48 -4.70 -8.95; Si 3.79 -6.02 -7.63; Si 0.24 4.11 -9.87; Ti -1.02 -5.98 8.89; Co 5.94 -5.97 -6.76; Ti -4.03 4.48 9.02; Co 3.73 1.88 -10.01; Si 0.27 -4.66 -9.79; Co 3.71 -2.55 -9.96; Si 4.59 -0.26 -9.93; Co -0.53 0.66 10.91; N -5.47 5.39 7.85; Ti 1.82 -5.99 9.03; Si 1.61 6.29 -8.95; Si -1.45 -1.60 11.06; Si -2.78 6.30 -9.05; Si -1.29 2.96 11.00; Si -4.12 4.13 -9.88; Si 3.12 -1.55 10.98; Si 1.71 0.78 11.38; Co 1.56 -1.58 -11.38; Co -2.85 -1.58 -11.15; Si -1.95 0.56 -11.47; Co -0.66 6.23 -9.84; Co -0.58 -3.75 11.06; Co 1.58 2.86 -11.27; Si 4.59 -4.64 -9.76; Ti 4.77 -5.94 9.13; Co -4.81 0.77 10.91; Si -1.95 -3.84 -11.16; Co -2.79 2.86 -11.28; Si 1.72 -3.69 11.37; Co -0.39 5.23 11.05; Co 4.06 -3.71 11.08; Si 2.45 5.01 -11.26; Co -5.01 6.27 -9.80; Si -1.92 5.02 -11.48; Si -1.52 -5.81 11.22; Si -5.68 3.09 10.99; Co 1.58 -5.92 -11.20; Si 3.11 -5.80 11.19; Co -4.85 5.31 11.04; Co 5.91 -5.95 -10.98"}, "notes_on_the_results": {"doubts": ["r²SCAN gives CoSi moments here that are probably that functional's error, and which have moved its values at such interfaces by up to about 30%. So the other methods are the better guide.", "In r²SCAN, at the interface, the final single point has forces of up to 0.27 eV/Å, so the form may lie somewhat lower.", "In r²SCAN, at the interface, the cell without the guest is magnetic, which may be an artefact."]}, "run_times": ["relaxations with the learned potential PET-MAD, which propose the guest's sites, 3 runs (128 to 249 atoms): 52 to 989 s each on 16 vCPUs (AMD EPYC).", "r²SCAN relaxation, 2 runs (128 atoms): 131 to 147 s each on 8 vCPUs (AMD EPYC, Intel Xeon).", "r²SCAN single point, with a search for lower electronic states, in the DFT code, 12 runs (128 to 249 atoms): 32 to 634 s each on one H200.", "r²SCAN single point, with a search for lower electronic states, in the DFT code (128 atoms): 1,159 s on 16 vCPUs (AMD EPYC).", "PBEsol stresses of the perfect crystal, for its lattice, in the DFT code (8 atoms): 11 s on 16 vCPUs (AMD EPYC).", "PBEsol single point, with a search for lower electronic states, in the DFT code (128 atoms): 388 s on 16 vCPUs (Intel Xeon).", "PBEsol single point, with a search for lower electronic states, in the DFT code, 6 runs (128 to 249 atoms): 21 to 77 s each on one H200.", "RPBE stresses of the perfect crystal, for its lattice, in the DFT code (8 atoms): 11 s on 16 vCPUs (AMD EPYC).", "RPBE single point, with a search for lower electronic states, in the DFT code (128 atoms): 301 s on 16 vCPUs (AMD EPYC).", "RPBE single point, with a search for lower electronic states, in the DFT code, 2 runs (128 to 249 atoms): 24 to 92 s each on one H100.", "r²SCAN relaxation, 4 runs (249 atoms): 16 to 61 s each on one H200.", "r²SCAN relaxation, 8 runs (249 atoms): 301 to 1,017 s each on 16 vCPUs (AMD EPYC, Intel Xeon).", "r²SCAN single point, with a search for lower electronic states, in the DFT code, in which at least one calculation stopped for want of memory, 7 runs (249 atoms): 1,548 to 3,579 s each on 32 vCPUs (AMD EPYC, Intel Xeon).", "RPBE single point, with a search for lower electronic states, in the DFT code, 5 runs (249 atoms): 40 to 88 s each on one H200.", "r²SCAN relaxation, 2 runs (249 atoms): 63 to 80 s each on one H100.", "r²SCAN single point, with a search for lower electronic states, in the DFT code (249 atoms): 176 s on one H100.", "PBEsol single point, with a search for lower electronic states, in the DFT code (249 atoms): 79 s on one H100."]}